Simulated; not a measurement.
{"formula": "Sc2In4O9", "space_group": "P-3c1", "property": "Bader charges", "method": {"name": "r²SCAN, with Bader's analysis of the density", "program": "our DFT code", "known_error": "In our tests on over 100 crystals, our DFT code's and VASP's mean charges of an element differed by 0.01 e in the median, and by about 0.3 e at most, in perchlorates, where our DFT code's match a calculation with all the electrons."}, "notes": ["A Bader charge is not an oxidation state: in a salt it's usually smaller, and in an alloy it also counts how the atoms share the space.", "Our own script averages the atoms' charges, and gives any maximum of the density on a bond between two like atoms of a non-metal or metalloid to those atoms.", "The remaining notes are on the crystal's structure and ground state.", "The gap in r²SCAN is typically 20 to 30% too narrow, by our tests."], "values": {"mean_charges_e": {"Sc": 2.11, "In": 1.95, "O": -1.34}, "mean_basin_volumes_Å3": {"Sc": 8.6, "In": 11.9, "O": 13.5}}, "structure": {"cell": {"a": 5.441, "c": 14.524}, "sites": [["Sc", "4c", 0, 0, 0.1448], ["In", "4d", "1/3", "2/3", 0.0233], ["In", "4d", "1/3", "2/3", 0.3096], ["O", "6f", 0.2903, 0, 0.25], ["O", "12g", 0.0359, 0.3604, 0.9161]], "relaxed_in": "r²SCAN", "starting_structure": "a calculated one from the Alexandria database"}, "ground_state": {"method": "r²SCAN", "program": "our DFT code", "energy_above_hull_meV_per_atom": 41, "magnetic_order": "none"}, "run_times": {"this_property": ["Our DFT code, r²SCAN single point with Bader charges (30 atoms, 144 k-points): 13 s on 16 vCPUs (AMD EPYC)."]}}